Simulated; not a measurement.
{"formula": "YbRh6P4", "space_group": "P-6", "property": "orbital make-up of the electronic states", "method": {"name": "r²SCAN, with Löwdin's projections of the states", "program": "our DFT code", "known_error": "In our tests on 61 crystals, our DFT code and VASP agreed within 0.05 eV on a centre and 1 point on a share nine times in ten, but another choice of orbitals often changes a share by 10 to 60% of itself, and typically moves a centre by 0.1 eV, or by 0.3 for an early metal's d and 0.7 for a metal's p."}, "notes": ["Our DFT code projects the states on free atoms' orbitals, made orthogonal by Löwdin's method, and our own script averages over energy, so counts and shares are approximate.", "A shell's centre is the mean energy of the middle 80% of its filled states, over all its element's atoms, and its marks are the means around their 10% and 90% points. Its count includes its share of the bonds, so a formally empty shell has one too.", "Energies are from the Fermi level, and states are counted down to −12 eV, or −17 for Yb 5d and P 3p. A shell may have gaps between its marks, so its centre is a mean and needn't be a level. Weight in a distant band can pull a mark far out, and the centre too.", "Densities of states are of both spins, and are converged to about 5%, except beside narrow peaks and in dips. Those at the Fermi level are averaged over about 0.1 eV, so beside a steep edge they take in its tail.", "The rest of the states lies in shells that aren't named, such as most elements' outer s, or in no orbital, as between the atoms. Most metals' empty p shells aren't projected on, so their neighbours' counts and shares take in part of that weight.", "The d shell of Yb is wide enough to take in part of the neighbours' states, so its weight in the filled states and at the Fermi level can be too high.", "These states are calculated without spin–orbit coupling, which would split Yb 4f.", "The remaining notes are on the crystal's structure and ground state.", "r²SCAN binds trivalent Yb too weakly, by about 0.6 eV for each Yb atom beyond its usual error, and divalent YbCl₂ by 0.4, in our tests against measurement. It also puts Yb's filled 4f levels too high, which narrows the gap of a compound of divalent Yb or closes it."], "caution": "The crystal's structure or ground state is in some doubt; see the notes after the results.", "values": {"filled_shells": {"Yb 5d": {"electrons_per_atom": 2.1, "centre_eV": null, "lower_mark_eV": null, "upper_mark_eV": -1.1}, "Yb 4f": {"electrons_per_atom": 13.6, "centre_eV": -0.62, "lower_mark_eV": -1.0, "upper_mark_eV": -0.3}, "Rh 4d": {"electrons_per_atom": 8.2, "centre_eV": -3.31, "lower_mark_eV": -6.2, "upper_mark_eV": -1.2}, "P 3p": {"electrons_per_atom": 3.4, "centre_eV": -5.36, "lower_mark_eV": -7.3, "upper_mark_eV": -1.9}}, "states_at_the_fermi_level_per_eV_per_atom": 0.79, "mean_states_per_eV_per_atom_in_ranges_from_the_fermi_level": {"−1.5 to 0 eV": 1.28, "−0.3 to 0 eV": 0.86, "0 to 0.3 eV": 0.44, "0 to 1.5 eV": 0.42}, "shares_at_the_fermi_level_percent": {"Yb 4f": 45, "Rh 4d": 39, "P 3p": 10, "Yb 5d": 3, "the rest": 4}, "states_at_the_fermi_level_per_eV_per_atom_of_its_element": {"Yb 5d": 0.22, "Yb 4f": 3.91, "Rh 4d": 0.56, "P 3p": 0.23}}, "structure": {"cell": {"a": 6.981, "c": 3.699}, "sites": [["Yb", "1a", 0, 0, 0], ["Rh", "3j", 0.5028, 0.0667, 0], ["Rh", "3k", 0.1811, 0.7836, 0.5], ["P", "1c", "1/3", "2/3", 0], ["P", "3k", 0.3699, 0.1748, 0.5]], "relaxed_in": "r²SCAN", "starting_structure": "a calculated one from the Materials Project"}, "ground_state": {"method": "r²SCAN", "program": "our DFT code", "energy_above_hull_meV_per_atom": 35, "magnetic_order": "antiferromagnetic"}, "notes_on_the_results": {"notes": ["Part of Yb 5d lies far down, among the s bands, which pull its lower mark down to −12.3 eV, and can pull its centre too, which comes out at −4.95 eV, so neither is given as a value.", "Within 1.5 eV of the Fermi level the density of states, per eV and atom and averaged over about 0.1 eV, is highest (3.72) at −0.65 eV. It stays above half of that from −0.78 to −0.58 eV. Within 1.5 eV of the Fermi level it is lowest (0.28) at +0.95 eV.", "The remaining notes are on the crystal's structure and ground state.", "Learned potentials relaxed some other structures of this formula and put them higher, and DFT didn't calculate them, so one may still be lower.", "DFT often gives a metal weak moments that the real one lacks, so this one's may not be real.", "Spin–orbit coupling takes the ground state's density of states at the Fermi level from 0.79 to 1.23 per eV per atom. So large a change may come from a sharp peak, and is then unreliable.", "Spin–orbit coupling takes the ground state's largest spin moment from 0.31 to 0.20 μB."]}, "run_times": {"this_property": ["Our DFT code, r²SCAN single point with density of states, with its SCF unconverged (44 atoms, 108 k-points, 605-point k-mesh for the density of states, spin-polarised): 14 min on 16 vCPUs (AMD EPYC).", "Our DFT code, r²SCAN single point with density of states (44 atoms, 108 k-points, 605-point k-mesh for the density of states, spin-polarised): 34 min on 32 vCPUs (AMD EPYC).", "Together these used 22 vCPU-hours."]}}